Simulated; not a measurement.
{"formula": "Fe2Sn(PO4)3", "space_group": "R-3c", "property": "Mössbauer parameters", "of": {"nucleus": "119Sn"}, "method": {"name": "r²SCAN", "program": "dft", "known_error": "In our tests its isomer shifts missed 27 measured ones by 0.12 mm/s on average, and its splittings were typically a quarter off, and too large for tin(II)."}, "notes": ["The parameters are for atoms at rest. Velocities are for the γ ray of 23.87 keV. They are calculated without the U, on the structure and in the magnetic order that r²SCAN+U gave. The splitting has the sign of eQVzz, for the excited level's tabulated quadrupole moment Q of −132 mb (Stone, IAEA, INDC(NDS)-0833, 2021).", "The hyperfine field rests on the calculated magnetic order, leaves out its orbital and dipolar parts, and isn't given as a value. At Sb in Pd₂MnSb it was 15% too large (Phys. Rev. C 13, OSTI 7362589).", "The isomer shift is against CaSnO₃ or SnO₂, from the density at the nucleus by a straight line that is fitted to the measured shifts of 27 sites. How well it ranks similar crystals hasn't been tested.", "Spin–orbit coupling is left out, which can move the gradients at and beside Sn. In our tests it moved some heavy elements' by next to nothing, and Bi's in Bi₂Se₃ by over half.", "The gradients are those of the magnetic state, whose order, uneven filling of the orbitals or slight distortion can give a site a gradient or an asymmetry that the structure's symmetry forbids.", "The remaining notes are on the crystal's structure and ground state.", "In our tests on oxides, the gap in r²SCAN with a U missed measured ones by 0.5 eV on average, and was about as often too wide as too narrow.", "r²SCAN+U can choose the wrong magnetic order, or give one to a crystal that really has none."], "caution": "The crystal's structure or ground state is in some doubt; see the notes after the results.", "values": {"sites": {"Sn": {"isomer_shift_mm_per_s": 2.37, "quadrupole_splitting_mm_per_s": 0.71, "Vzz_1e21_V_per_m2": -8.52, "asymmetry": 0, "Vzz_axis": "along c", "contact_hyperfine_field_T": null}}}, "structure": {"cell": {"a": 8.605, "c": 21.36}, "sites": [["Fe", "12c", 0, 0, 0.1486], ["Sn", "6b", 0, 0, 0], ["P", "18e", 0.2931, 0, 0.25], ["O", "36f", 0.0001, 0.1976, 0.1905], ["O", "36f", 0.017, 0.1822, 0.9204]], "relaxed_in": "r²SCAN+U (U = 2.5 eV on Fe)", "starting_structure": "a calculated one from the Alexandria database"}, "ground_state": {"method": "r²SCAN+U", "program": "dft", "energy_above_hull_meV_per_atom": 101, "magnetic_order": "antiferromagnetic"}, "notes_on_the_results": {"notes": ["At Sn the calculation gives a contact hyperfine field of size 756.0 T.", "By Löwdin's projections, Sn's valence shell holds 1.38 s and 1.19 p electrons, of which the p orbital along the axis of Vzz holds 0.45 electrons, and the two across it 0.37 each on average. These counts move charge from anions to cations, so they compare only between sites with like neighbours, and to about 0.03 electron. In our tests an imbalance of under 0.2 electron followed the gradient poorly. In a few test crystals an s electron was worth about +3.6 mm/s of shift, and a p electron −0.4.", "The remaining notes are on the crystal's structure and ground state.", "The electrons with a U may settle in several states, and this is the lowest that a search found in this cell."]}, "run_times": {"this_property": ["r²SCAN single point, 3 runs (36 atoms, spin-polarised): from 16 s (3×3×3 k-mesh) to 48 s (108 k-points) on 16 vCPUs (AMD EPYC), summing to 1.7 min.", "r²SCAN single point with electric field gradients (36 atoms, 108 k-points, spin-polarised): 36 s on 16 vCPUs (AMD EPYC).", "Together these used 37 vCPU-minutes."]}}